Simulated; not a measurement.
{"formula": "CsTaI6", "space_group": "C2/c", "property": "refractive index and optical absorption", "method": {"name": "r²SCAN+rVV10 by independent particles, moved to HSE06's gap, without excitons, local fields, phonons or spin–orbit coupling", "program": "dft", "known_error": "In our tests on 54 crystals with direct gaps over 1.2 eV, it missed the refractive index measured below the gap by 3% on average, while Abbe numbers were about a quarter too high, and absorption near the edge was often only half the measured."}, "notes": ["If p, d or f levels of I form a band edge, spin–orbit coupling mixes them, which can brighten a weak or forbidden transition, though not one that parity forbids, and can shrink the spread between polarisations.", "The onsets share the error of HSE06's gap. We have no test on such crystals, and in our tests on other compounds of early transition metals HSE06 was usually wider than the measured gap, mostly an edge of absorption, by 0.4 to 1.0 eV.", "The remaining notes are on the crystal's structure and ground state.", "The gap of a halide in r²SCAN+rVV10 is typically 25 to 35% too narrow, by our tests.", "With spin–orbit coupling a gap in r²SCAN+rVV10 is usually too narrow, so it needn't be nearer the real one than the gap without."], "caution": "Some of these results are doubtful; see the notes after them.", "values": {"refractive_index_at_long_wavelengths": 2.57, "electronic_permittivity": 6.62, "refractive_index_at_589_nm": 3.6, "refractive_index_at_589_nm_by_polarisation": {"at 39° from a": 3.52, "at 28° from c": 3.62, "along b": 3.66}, "birefringence_at_long_wavelengths": 0.125, "birefringence_at_589_nm": 0.142, "abbe_number": null, "onset_of_direct_absorption_at_1_per_μm_eV": 1.73, "onset_above_band_gap_eV": 0.08, "onset_of_direct_absorption_at_10_per_μm_eV": 1.89, "direct_absorption_at_589_nm_per_μm": 24, "efficiency_of_an_ideal_solar_cell_0.5_μm_thick_by_direct_absorption_percent": 27.6}, "structure": {"cell": {"a": 13.571, "b": 7.075, "c": 13.753, "beta": 101.44}, "sites": [["Cs", "4e", 0, 0.0854, 0.25], ["Ta", "4c", 0.25, 0.25, 0], ["I", "8f", 0.0739, 0.4038, 0.8946], ["I", "8f", 0.147, 0.0693, 0.5346], ["I", "8f", 0.2124, 0.4121, 0.1712]], "relaxed_in": "r²SCAN+rVV10", "starting_structure": "a calculated one from the Materials Project"}, "ground_state": {"method": "r²SCAN+rVV10", "program": "dft", "energy_above_hull_meV_per_atom": 0, "magnetic_order": "none"}, "notes_on_the_results": {"notes": ["Every transition is moved up by 0.48 eV, which makes the least direct gap 1.65 eV, as in HSE06. That is also its band gap.", "The transition across r²SCAN+rVV10's least direct gap, at Γ, is weak: its Kane energy 2|p|²/m is 0.15 eV, as a mean over polarisations. The first transition at that point whose mean Kane energy is 1 eV or more lies 0.13 eV higher.", "Some polarisation reaches 1 per μm at 1.70 eV, and at 1.87 eV all of them do, a spread of 0.17 eV. The first polarisation lies along b and the last nearly perpendicular to the ab plane, 90° apart.", "Up to 9 eV, the mean ε₂, smoothed, has peaks of 9.9 at 2.3 eV, 3.7 at 4.9 eV and 5.8 at 7.2 eV.", "Light of 589 nm lies above the direct gap, so the index there is the real part of a complex one, which we haven't tested and which can change fast with the wavelength. The mean index doesn't rise from 656 nm to 486, where it is 3.56 and 2.36, so it has no Abbe number.", "Sunlight (AM1.5G) offers 24.1 mA/cm² above the band gap of 1.65 eV, of which a film 500 nm thick on a mirror, with no reflection at its front, absorbs 22.2. With only the radiative loss of a perfect absorber with that gap, a film's efficiency would be 27.6%.", "Spin–orbit coupling, which is left out, narrows the least direct gap by 0.38 eV, and may move the onsets by as much. A solar cell's efficiency could be far from this one."]}, "run_times": {"this_property": ["HSE06 single point with band energies (16 atoms, 24 k-points, bands at 4 k-points): 52 s on 32 vCPUs (AMD EPYC).", "r²SCAN+rVV10 single point with independent-particle optics, 2 runs (16 atoms, 24 k-points): 82 s (1 k-point for the optics, 39 empty bands) and 26 min (118 empty bands) on 4 vCPUs (AMD EPYC).", "Together these used 2.3 vCPU-hours."]}}